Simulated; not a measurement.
{"formula": "La3CoSi3", "space_group": "P-1", "property": "altermagnetism and spin splitting", "method": {"name": "r²SCAN", "program": "dft", "known_error": "Its classing of a given order agreed with a second analysis for all 137 antiferromagnets in our tests, so it is as sure as the calculated order and structure."}, "notes": ["These values belong to the calculated collinear order, which may well not be the real one, and another order would have others.", "The remaining notes are on the crystal's structure and ground state.", "r²SCAN puts the magnetic metals Cr, Fe and Co too low in energy beside many of their compounds, so one that has been made can seem unstable, most of all where that element is among its competing phases.", "r²SCAN can give a metal moments that are too large, or that the real one lacks, and can choose the wrong order."], "caution": "The crystal's structure or ground state is in some doubt; see the notes after the results.", "structure": {"cell": {"a": 4.28, "b": 6.13, "c": 13.323, "alpha": 90.09, "beta": 98.29, "gamma": 109.51}, "sites": [["La", "2i", 0.027, 0.2666, 0.2681], ["La", "2i", 0.1839, 0.2979, 0.5807], ["La", "2i", 0.366, 0.3384, 0.8873], ["Co", "2i", 0.3886, 0.0579, 0.1016], ["Si", "2i", 0.093, 0.8309, 0.957], ["Si", "2i", 0.3246, 0.873, 0.2607], ["Si", "2i", 0.4766, 0.8855, 0.5757]], "relaxed_in": "r²SCAN", "starting_structure": "a calculated one from the Alexandria database"}, "values": {"is_altermagnet": false, "largest_spin_moment_within_a_sphere_μB": 1.08}, "ground_state": {"method": "r²SCAN", "program": "dft", "energy_above_hull_meV_per_atom": 64, "magnetic_order": "antiferromagnetic"}, "notes_on_the_results": {"notes": ["In the calculated order, spins are parallel out to 3.15 Å, and opposed in all of the Co–Co pairs at 3.84 Å and in all at 4.28 Å. The real crystal's pattern can be another.", "It isn't an altermagnet, since a translation takes one spin's atoms to the other's, which makes the two spins' bands the same at every k-point. None of the orders that were searched is one.", "The remaining notes are on the crystal's structure and ground state.", "The crystal's relaxation began in space group C2/m with 14 atoms in the primitive cell, and didn't keep that symmetry.", "Against the structure on which the magnetic orders were first compared, the lowest one's relaxation strains the crystal by up to 1.2% and shifts atoms by up to 0.25 Å."]}}